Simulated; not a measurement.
{"formula": "Ba2SrO3", "space_group": "Immm", "property": "shifts of the vibrations at Γ with pressure", "method": {"name": "harmonic modes at Γ, from force constants by perturbation theory in r²SCAN, in cells with 2% less and more volume, with the shape and atoms relaxed", "program": "The DFT code, with our own scripts for the modes and their slopes", "known_error": "In our tests on 14 insulators without moments, half of 62 measured slopes, all under 10 cm⁻¹ per GPa, were met within 0.4, and nine in ten within 1.1."}, "notes": ["A Grüneisen parameter is −d ln ν/d ln V, and a slope is that times the frequency over the bulk modulus, both at zero pressure and 0 K.", "In our tests, two codes' Grüneisen parameters differed by up to 0.15 for lines above 170 cm⁻¹, and mostly by up to 0.4 for those from 90 to 150, and none under 90 was compared. For a line near 90 cm⁻¹ that pressure softens fast, they were −5.9 and −4.4.", "Polar modes are taken at their transverse frequencies.", "The remaining notes are on the crystal's structure and ground state.", "The gap in r²SCAN is typically 20 to 30% too narrow, by our tests."], "structure": {"cell": {"a": 3.813, "b": 5.417, "c": 11.556}, "sites": [["Ba", "4i", 0, 0, 0.3346], ["Sr", "2a", 0, 0, 0], ["O", "2d", 0.5, 0, 0.5], ["O", "4j", 0.5, 0, 0.154]], "relaxed_in": "r²SCAN", "starting_structure": "a calculated one from the Alexandria database"}, "values": {"highest_mode_slope_cm-1_per_GPa": 4.8, "highest_mode_gruneisen_parameter": 1.17, "least_gruneisen_parameter_of_modes_from_50_cm-1": 0.8, "modes": [{"frequency_cm-1": 73, "symmetry": "B2g", "allowed_in": "Raman", "gruneisen_parameter": 1.3, "slope_cm-1_per_GPa": 1.2, "kinetic_energy_and_motion": "Ba 100%"}, {"frequency_cm-1": 86, "symmetry": "B3u", "allowed_in": "infrared", "gruneisen_parameter": 1.4, "slope_cm-1_per_GPa": 1.5, "kinetic_energy_and_motion": "Sr 46%, Ba 32%, O 22%"}, {"frequency_cm-1": 102, "symmetry": "B2u", "allowed_in": "infrared", "gruneisen_parameter": 6.8, "slope_cm-1_per_GPa": 8.7, "kinetic_energy_and_motion": "O 61%, Sr 38%; stretches Sr–O"}, {"frequency_cm-1": 120, "symmetry": "B3g", "allowed_in": "Raman", "gruneisen_parameter": 0.8, "slope_cm-1_per_GPa": 1.2, "kinetic_energy_and_motion": "Ba 99%"}, {"frequency_cm-1": 125, "symmetry": "B1u", "allowed_in": "infrared", "gruneisen_parameter": 3.2, "slope_cm-1_per_GPa": 5.0, "kinetic_energy_and_motion": "O 61%, Ba 27%; stretches Ba–O"}, {"frequency_cm-1": 131, "symmetry": "Ag", "allowed_in": "Raman", "gruneisen_parameter": 1.3, "slope_cm-1_per_GPa": 2.1, "kinetic_energy_and_motion": "Ba 100%"}, {"frequency_cm-1": 139, "symmetry": "B3u", "allowed_in": "infrared", "gruneisen_parameter": 4.7, "slope_cm-1_per_GPa": 8.2, "kinetic_energy_and_motion": "O 67%, Sr 33%; stretches Sr–O"}, {"frequency_cm-1": 140, "symmetry": "B2u", "allowed_in": "infrared", "gruneisen_parameter": 2.1, "slope_cm-1_per_GPa": 3.7, "kinetic_energy_and_motion": "O 34%, Sr 33%, Ba 32%"}, {"frequency_cm-1": 172, "symmetry": "B1u", "allowed_in": "infrared", "gruneisen_parameter": 2.38, "slope_cm-1_per_GPa": 5.1, "kinetic_energy_and_motion": "Sr 66%, O 28%; stretches Sr–O"}, {"frequency_cm-1": 186, "symmetry": "B2g", "allowed_in": "Raman", "gruneisen_parameter": 2.62, "slope_cm-1_per_GPa": 6.1, "kinetic_energy_and_motion": "O 100%; stretches Sr–O and Ba–O"}, {"frequency_cm-1": 211, "symmetry": "B3g", "allowed_in": "Raman", "gruneisen_parameter": 1.6, "slope_cm-1_per_GPa": 4.2, "kinetic_energy_and_motion": "O 99%; stretches Ba–O"}, {"frequency_cm-1": 242, "symmetry": "B2u", "allowed_in": "infrared", "gruneisen_parameter": 0.86, "slope_cm-1_per_GPa": 2.6, "kinetic_energy_and_motion": "O 93%; stretches Ba–O"}, {"frequency_cm-1": 247, "symmetry": "B3u", "allowed_in": "infrared", "gruneisen_parameter": 1.63, "slope_cm-1_per_GPa": 5.1, "kinetic_energy_and_motion": "O 99%; stretches Ba–O"}, {"frequency_cm-1": 316, "symmetry": "Ag", "allowed_in": "Raman", "gruneisen_parameter": 1.27, "slope_cm-1_per_GPa": 5.0, "kinetic_energy_and_motion": "O 100%"}, {"frequency_cm-1": 329, "symmetry": "B1u", "allowed_in": "infrared", "gruneisen_parameter": 1.17, "slope_cm-1_per_GPa": 4.8, "kinetic_energy_and_motion": "O 99%; stretches Ba–O"}], "bulk_modulus_GPa": 80, "percent_change_of_axes_for_1_percent_of_volume": {"a": 0.34, "b": 0.34, "c": 0.32}}, "ground_state": {"method": "r²SCAN", "program": "dft", "energy_above_hull_meV_per_atom": 21, "magnetic_order": "none"}, "notes_on_the_results": {"notes": ["A separate calculation of its harmonic spectrum, by frozen waves, found no imaginary mode at its own wavevectors."]}, "run_times": {"this_property": ["r²SCAN relaxation in a fixed cell, 6 runs (6 atoms, 320 k-points): from 10 s (1 step) to 17 s (4 steps) on 4 vCPUs (AMD EPYC), summing to 78 s.", "r²SCAN DFPT Γ-point phonons with their ground state, 3 runs (6 atoms, 128 k-points): 9 to 12 s each on 16 vCPUs (AMD EPYC), summing to 31 s.", "Together these used 13 vCPU-minutes."]}}